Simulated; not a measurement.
{"formula": "Sc2Mo3O12", "space_group": "Pbcn", "property": "point defect", "of": {"defect": "Mo on Sc's site"}, "method": {"name": "r²SCAN supercell at one k-point, searched from several starting structures in PBEsol, relaxed in VASP, given its energies by single points in our DFT code, corrected for its size, and set against HSE06's band edges", "program": "VASP 6.6.1 for the supercells' structures, with our DFT code for their energies, our DFT code for the band edges and the permittivity, and pydefect 0.10.1 for the correction", "known_error": "This sort of defect wasn't checked systematically, but donors' levels deeper than 0.1 eV were 0.4 eV from measured ones on average, and anion vacancies' 0.6 eV; formation energies were 0.5 eV off for Schottky and Frenkel pairs, nearly all in halides, and a like calculation of neutral oxygen vacancies was 0.8 eV off. All those tests but the oxygen vacancies' had VASP's energies for the supercells, and not our DFT code's. The cells weren't relaxed again in our DFT code, which would usually change the energies only slightly. A capture's relaxation and emission peak are more sensitive to that."}, "notes": ["Charges from +3 to −3 were calculated, in a supercell of 68 atoms whose images lie 9.6 Å apart. There, at one mean-value k-point, away from Γ, VASP relaxed 27 defect structures with PBEsol, and then, with r²SCAN, the best at each charge that the defect held. A relaxation stops, often at its first step in the second functional, once it is predicted to gain under 4 meV more in the first or 8 meV in the second, and that gain is counted. One that runs out of steps may have up to 50 meV left. The size correction (after Kumagai and Oba) uses a static permittivity of 8.4 to 9.1 by axis.", "Where Mo has a partly filled d or f shell, its levels are less sure, since r²SCAN misplaces such a shell.", "The remaining notes are on the crystal's structure and ground state.", "In a wide-gap oxide of Ti, V, Nb, Ta, Mo or W, the gap in r²SCAN is typically 0 to 15% below the measured edge of absorption, by our tests."], "caution": "Some of these results are doubtful; see the notes after them.", "structure": {"cell": {"a": 13.296, "b": 9.591, "c": 9.686}, "sites": [["Sc", "8d", 0.119, 0.2492, 0.0349], ["Mo", "4c", 0, 0.9753, 0.25], ["Mo", "8d", 0.1447, 0.3968, 0.3804], ["O", "8d", 0.0275, 0.3231, 0.4225], ["O", "8d", 0.0592, 0.13, 0.8749], ["O", "8d", 0.0909, 0.0824, 0.1706], ["O", "8d", 0.1402, 0.4216, 0.9074], ["O", "8d", 0.1709, 0.3638, 0.2049], ["O", "8d", 0.2386, 0.3226, 0.4859]], "relaxed_in": "r²SCAN", "starting_structure": "a calculated one from the Materials Project"}, "values": {"host_band_gap_eV": 5.14, "stable_charges": [3, 2, 1, 0], "further_charges_may_be_stable": true, "transition_levels": [{"charges": "+3/+2", "above_valence_band_eV": 1.84, "below_conduction_band_eV": 3.3}, {"charges": "+2/+1", "above_valence_band_eV": 2.47, "below_conduction_band_eV": 2.67}, {"charges": "+1/0", "above_valence_band_eV": 3.15, "below_conduction_band_eV": 1.99}], "formation_energy_with_fermi_level_at_valence_band_top_eV": {"+3": -6.9, "+2": -5.05, "+1": -2.58, "0": 0.57}, "formation_energy_with_fermi_level_in_mid_gap_eV": -0.01, "growth_for_these_energies": {"favours_the_defect": "most", "chemical_potentials_from_elements_at_0_K_eV": {"Mo": -2.08, "Sc": -6.8}, "in_equilibrium_with": ["solid Mo₄O₁₁ from OQMD", "solid MoO₂ from the Materials Project"]}, "opposite_growth": {"chemical_potentials_from_elements_at_0_K_eV": {"Mo": -5.38, "Sc": -7.99}, "in_equilibrium_with": ["O₂ gas at 1000 K and 1 bar", "solid Sc₂O₃ from the Materials Project"], "adds_to_formation_energy_eV": 2.11}, "unpaired_electrons": {"+3": 0, "+2": 1, "+1": 2, "0": 3}, "capture_of_a_carrier": {"charge_before": 2, "captures": "electron", "zero_phonon_line_eV": 2.67, "relaxation_energy_eV": 0.64, "mean_phonon_energy_meV": 97, "huang_rhys_factor": null, "classical_barrier_to_nonradiative_capture_eV": null, "emission_peak_if_radiative_eV": 2.03, "emission_width_at_300_K_eV": 0.6}}, "ground_state": {"method": "r²SCAN", "program": "our DFT code", "energy_above_hull_meV_per_atom": 0, "magnetic_order": "none"}, "notes_on_the_results": {"notes": ["Aligned by the mean electrostatic potential, HSE06's valence-band top lies 0.69 eV below r²SCAN's, and its conduction-band bottom 0.40 eV above r²SCAN's, whose gap is 4.06 eV with the supercell's settings. Unless it is said below, a deep level stays put while those edges move, so its depth changes by that edge's shift.", "The formation energies and levels are from single points in our DFT code with r²SCAN, at the same k-point, on the structures that VASP relaxed: the perfect cell's and the defect's at charges of +3, +2, +1, 0, −1, −2 and −3. The elements' energies are our DFT code's too, as the chemical potentials are. The structures, the spins, the orbitals that decide which states count and the relaxation that follows a capture are VASP's. So are r²SCAN's own gap and band edges above, and the energy by which the perfect crystal traps a carrier, which therefore compares only roughly with the energies here.", "It isn't clear whether one of its orbitals shifts with a band edge from r²SCAN to HSE06, which leaves its level (−1/−2) unsettled.", "At a charge of +3, it has 6 O at 1.85 to 1.95 Å, where Sc had 6 O at 2.07 to 2.11 Å. At a charge of +2, with one unpaired electron and 74% of the atoms' spin on one Mo, it has 6 O at 1.87 to 1.97 Å, where Sc had 6 O at 2.07 to 2.11 Å. At a charge of +1, with two unpaired electrons and 76% of the atoms' spin on one Mo, it has 6 O at 1.95 to 2.03 Å, where Sc had 6 O at 2.07 to 2.11 Å. At a charge of 0, with three unpaired electrons and 72% of the atoms' spin on one Mo, it has 6 O at 2.03 Å, where Sc had 6 O at 2.07 to 2.11 Å. At a charge of −1, with two unpaired electrons and 74% of the atoms' spin on one Mo, it has 6 O at 2.01 to 2.04 Å, where Sc had 6 O at 2.07 to 2.11 Å.", "At a charge of +2 the defect can capture an electron from the conduction-band bottom, which frees 2.67 eV. The atoms then move, by 1.1 amu^½ Å in mass-weighted distance, and give 0.64 eV to phonons, so the emission peaks at 2.03 eV. Of that relaxation, 0.32 eV is the correction for the cell's size, mostly for the ions' polarisation beyond it. The motion and its forces are only those within the cell. By the forces that set off that motion, the phonons' mean energy is 97 meV. That makes the band 0.59 eV wide at half its height in the cold, and 0.60 eV at 300 K. The classical barrier to capture and the Huang–Rhys factor are too sensitive to the small forces that were left on the initial structure to be given. Any error in HSE06's gap passes into these energies. Stiff modes rule the phonons' mean energy, so a Huang–Rhys factor made from it would be a lower bound. This isn't the light of a transition within Mo's own d or f shells, which wasn't calculated. The electron is taken from its band's edge, though by this method it first traps itself in this crystal, by 0.59 eV, which would lower the zero-phonon line by as much. In our tests in GaN, this method's emission peaks were 0.15 to 0.9 eV too low.", "The energy at a charge of −2 turns on whether one of its orbitals shifts with a band edge from r²SCAN to HSE06, so neither that nor its levels are settled. At a charge of −1, but for the move of the conduction-band bottom to HSE06's, electrons are bound hardly more deeply than in the perfect crystal, if at all, and may lie on the host. So that charge isn't counted. Whether a charge more negative than 0 is stable isn't known, since that turns on an energy that this method can't give.", "These numbers aren't settled, and are only for information. With the Fermi level at the valence-band top, the formation energy came out at 5.41 eV at a charge of −1, 10.53 eV at −2 and 16.07 eV at −3. Counted from the valence-band top, the runs put the level (0/−1) at 4.84 eV and the level (−1/−2) at 5.12 eV.", "O₂ is taken as no richer than at 1000 K and 1 bar, and all else is at 0 K. With the Fermi level less than 2.58 eV above the valence-band top its energy is below zero, so it would form until it had pushed the Fermi level back.", "The size correction reaches 1.8 eV, so the energy at a charge of +3 is less sure. Each charge's spin was chosen at a k-point that splits degenerate levels, and in PBEsol unless another came close there, so a higher one may be the true one. Only the nearest neighbours are listed, so longer bonds may be left out. In such a compound of Mo, HSE06's gap may be too wide as well as too narrow, and the levels' depths err with it. The edges' error also passes into the formation energies of charged states, and of those with a shallow or localised carrier."]}, "run_times": {"this_property": ["Our DFT code, r²SCAN single point, 9 runs (68 atoms): from 21 s (1 k-point) to 77 s (1 k-point, spin-polarised, charged cell) on 4 vCPUs (Intel Xeon), summing to 6.7 min.", "Our DFT code, HSE06 single point with band energies (68 atoms, 4 k-points, bands at 4 k-points): 8.2 min on 32 vCPUs (AMD EPYC).", "Our DFT code, r²SCAN single point with band energies (68 atoms, 3×3×3 k-mesh, bands at 4 k-points): 43 s on 4 vCPUs (AMD EPYC 9R45).", "Our DFT code, r²SCAN DFPT Γ-point phonons, permittivity and Born charges with their ground state (68 atoms, 8 k-points, further k-points of its own for the field's response): 12 s on one H100 GPU.", "pydefect, finite-size charge corrections, 32 runs: 1 to 3 s each on 4 vCPUs (AMD EPYC), summing to 67 s.", "Its runs, timed or not, include those on the perfect crystal, and any on an element, but not those behind its hull of competing phases."]}}